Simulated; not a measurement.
{"formula": "BaCN2", "space_group": "Pnma", "property": "refractive index and optical absorption", "method": {"name": "r²SCAN by independent particles, moved to HSE06's gap, without excitons, local fields, phonons or spin–orbit coupling", "program": "dft", "known_error": "In our tests on 54 crystals with direct gaps over 1.2 eV, it missed the refractive index measured below the gap by 3% on average, while Abbe numbers were about a quarter too high, and absorption near the edge was often only half the measured."}, "notes": ["Local fields, which are strong in a molecule or a molecular ion, would lower the index most along its bonds, and can halve the birefringence.", "The remaining notes are on the crystal's structure and ground state.", "The gap in r²SCAN is typically 20 to 30% too narrow, by our tests."], "values": {"refractive_index_at_long_wavelengths": 1.82, "electronic_permittivity": 3.3, "refractive_index_at_589_nm": 1.86, "refractive_index_at_589_nm_by_polarisation": {"along a": 1.76, "along b": 1.66, "along c": 2.12}, "birefringence_at_long_wavelengths": 0.412, "birefringence_at_589_nm": 0.453, "abbe_number": 29, "onset_of_direct_absorption_at_1_per_μm_eV": 5.29, "onset_above_band_gap_eV": 0.86, "onset_of_direct_absorption_at_10_per_μm_eV": 5.44, "direct_absorption_at_589_nm_per_μm": 0, "efficiency_of_an_ideal_solar_cell_0.5_μm_thick_by_direct_absorption_percent": 0.0}, "structure": {"cell": {"a": 12.563, "b": 4.317, "c": 5.809}, "sites": [["Ba", "4c", 0.1321, 0.25, 0.1549], ["C", "4c", 0.3771, 0.25, 0.1527], ["N", "4c", 0.3419, 0.25, 0.9547], ["N", "4c", 0.4082, 0.25, 0.3538]], "relaxed_in": "r²SCAN", "starting_structure": "a calculated one from the Alexandria database"}, "ground_state": {"method": "r²SCAN", "program": "dft", "energy_above_hull_meV_per_atom": 0, "magnetic_order": "none"}, "notes_on_the_results": {"notes": ["Every transition is moved up by 0.79 eV, which makes the least direct gap 4.60 eV, as in HSE06. The band gap in HSE06 is 4.43 eV, and without phonons nothing is absorbed between the two.", "The transition across r²SCAN's least direct gap, at Γ, is weak: its Kane energy 2|p|²/m is 0.02 eV, as a mean over polarisations (0.00 along a, 0.00 along b and 0.06 along c). The first transition at that point whose mean Kane energy is 1 eV or more lies 2.68 eV higher.", "Direct absorption that is under 1 per μm, but can still matter in a thick piece, begins at the least direct gap of 4.60 eV.", "The polarisations' onsets lie close together: their spread, from where one reaches 1 per μm to where all do, is 0.06 eV.", "Up to 12 eV, the mean ε₂, smoothed by 0.1 eV, has peaks of 4.2 at 6.8 eV, 4.4 at 7.6 eV and 3.0 at 9.9 eV.", "The onsets share the error of HSE06's gap. In our tests on crystals other than halides to which it gave 4 to 6 eV, HSE06 missed 14 measured band gaps by 0.4 eV on average, nearly always too narrow, and 28 edges of absorption by as much, either way."]}, "run_times": {"this_property": ["HSE06 single point with band energies (16 atoms, 18 k-points, bands at 9 k-points): 12 s on 16 vCPUs (AMD EPYC).", "r²SCAN single point with independent-particle optics (16 atoms, 60 k-points, 30-point k-mesh for the optics, 129 bands, k·p interpolation between the k-points): 49 s on 4 vCPUs (AMD EPYC).", "r²SCAN single point with independent-particle optics (16 atoms, 60 k-points, 1 k-point for the optics, 53 empty bands): 18 s on 4 vCPUs (AMD EPYC).", "Together these used 7.7 vCPU-minutes."]}}